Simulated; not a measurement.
{"formula": "Y3Mg3RhPd2", "space_group": "P-62m", "property": "electric field gradients and quadrupole couplings", "method": {"name": "r²SCAN", "program": "our DFT code", "known_error": "In our tests on 74 crystals, 83 quadrupole couplings of various elements lay typically 10% from the measured ones, and within 25% four times in five, though small ones can be far off."}, "notes": ["The gradients are for atoms at rest. Vzz is the tensor's principal value of largest size. A coupling is the size of eQVzz/h, for the isotope's tabulated quadrupole moment Q (Stone, IAEA, INDC(NDS)-0833, 2021).", "The gradient at Pd is what is left of large parts that cancel. In our repeats of gradients over 0.3 × 10²¹ V/m² that passed our other checks, our DFT code's and VASP's sizes differed by over a quarter at 3 of 36 sites of Pd and 12 of 55 of Pt."], "caution": "Some of these results are doubtful; see the notes after them.", "structure": {"cell": {"a": 7.381, "c": 4.074}, "sites": [["Y", "3f", 0.4062, 0, 0], ["Mg", "3g", 0.7591, 0, 0.5], ["Rh", "1a", 0, 0, 0], ["Pd", "2d", "1/3", "2/3", 0.5]], "relaxed_in": "r²SCAN", "starting_structure": "a calculated one from the Open Quantum Materials Database"}, "values": {"sites": {"Y": {"Vzz_1e21_V_per_m2": 0.7, "asymmetry": 0.35}, "Mg": {"Vzz_1e21_V_per_m2": 0.7, "asymmetry": 0.56, "Vzz_axis": "at right angles to c", "isotope": "25Mg", "quadrupole_coupling_size_MHz": 3.39, "highest_NQR_line_MHz": 0.963}, "Rh": {"Vzz_1e21_V_per_m2": 2.48, "asymmetry": 0.0}, "Pd": {"Vzz_1e21_V_per_m2": 6.22, "asymmetry": 0.0, "isotope": "105Pd", "quadrupole_coupling_size_MHz": 99.2, "highest_NQR_line_MHz": 29.8}}}, "ground_state": {"method": "r²SCAN", "program": "our DFT code", "energy_above_hull_meV_per_atom": 9, "magnetic_order": "none"}, "notes_on_the_results": {"notes": ["At Y, Rh and Pd, a coarser mesh of k-points may change the gradient by up to a quarter, or by 0.04 × 10²¹ V/m² where it is small."]}, "run_times": {"this_property": ["Our DFT code, r²SCAN single point with electric field gradients (9 atoms, 2,420 k-points): 18 s on 16 vCPUs (AMD EPYC).", "Our DFT code, r²SCAN single point with electric field gradients (9 atoms, 1,296 k-points): 44 s on 4 vCPUs (AMD EPYC).", "Together these used 7.7 vCPU-minutes."]}}